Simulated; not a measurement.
{"formula": "Ca2Pt6As", "space_group": "C2/m", "property": "Bader charges", "method": {"name": "r²SCAN, with Bader's analysis of the density", "program": "our DFT code", "known_error": "In our tests on over 100 crystals, our DFT code's and VASP's mean charges of an element differed by 0.01 e in the median, and by about 0.3 e at most, in perchlorates, where our DFT code's match a calculation with all the electrons."}, "notes": ["Sites are numbered by element in the order of the structure's list, and are given only where an element's atoms differ by 0.05 e or more.", "A Bader charge is not an oxidation state: in a salt it's usually smaller, and in an alloy it also counts how the atoms share the space.", "Our own script averages the atoms' charges, and gives any maximum of the density on a bond between two like atoms of a non-metal or metalloid to those atoms.", "Electrons between the atoms, as in an electride, count as an atom's unless the density has a maximum there.", "The values leave out spin–orbit coupling."], "values": {"mean_charges_e": {"Ca": 1.43, "Pt": -0.52, "As": 0.27}, "charges_of_unlike_sites_e": {"Pt1": -0.48, "Pt2": -0.54}, "mean_basin_volumes_Å3": {"Ca": 12.3, "Pt": 20.5, "As": 14.8}}, "structure": {"cell": {"a": 9.648, "b": 5.572, "c": 6.233, "beta": 104.18}, "sites": [["Ca", "4i", 0.358, 0, 0.142], ["Pt", "4i", 0.117, 0, 0.6909], ["Pt", "8j", 0.1392, 0.2555, 0.3115], ["As", "2a", 0, 0, 0]], "relaxed_in": "r²SCAN", "starting_structure": "a calculated one from the Alexandria database"}, "ground_state": {"method": "r²SCAN", "program": "our DFT code", "energy_above_hull_meV_per_atom": 48, "magnetic_order": "none"}, "run_times": {"this_property": ["Our DFT code, r²SCAN single point with Bader charges (9 atoms, 540 k-points): 16 s on 16 vCPUs (AMD EPYC)."]}}